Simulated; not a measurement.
{"formula": "TiPd4Pt", "space_group": "Cmmm", "property": "relaxed structure and formation energy", "method": {"name": "r²SCAN", "program": "dft", "known_error": "On alloys and other crystals with few anions or none in our tests, it missed measured formation enthalpies by 0.05 eV per atom and volumes by 1.5% on average. Its competing phases and elements may have used one too. Put on one zero, their energies agreed within 0.13 meV per atom in nine of ten, but about one magnetic run in fifty ended in another state."}, "notes": ["A learned potential took the relaxation's first steps, and DFT finished it. No distortion of lower symmetry was looked for, except any that an order of spins or orbitals brings, so the crystal may be unstable against one.", "The values with spin–orbit coupling rest on a further run, with no atom moved. All the others leave it out.", "The hull is built from a list of measured and predicted phases of these elements, in the same method. Most of those were relaxed by a learned potential and then loosely by DFT, which in a few left the potential's cell as it was.", "In our tests the cohesive energies of 22 transition metals missed by 0.4 eV per atom on average, and a compound carries its elements' errors in proportion.", "The states at the Fermi level are averaged over about 0.1 eV.", "A label such as Pd1 counts that element's sites, in the structure's order.", "The formation energy is relative to ω-Ti (lower in r²SCAN than its usual form), fcc Pd (ferromagnetic in r²SCAN, unlike the real metal; the moments lower that metal by about 10 meV per Pd atom) and fcc Pt.", "Our list of phases has no other structure of this formula, so none was compared."], "values": {"formation_energy_eV_per_atom": -0.546, "energy_above_hull_meV_per_atom": 2, "cohesive_energy_eV_per_atom": 5.01, "band_gap_eV": 0.0, "states_at_fermi_level_per_eV_per_atom": 0.48, "unenhanced_sommerfeld_coefficient_mJ_per_K2_per_mol_of_atoms": 1.14, "density_g_per_cm3": 12.41, "volume_Å3_per_atom": 14.91, "magnetic_order": "none", "formation_energy_with_spin_orbit_eV_per_atom": -0.54, "band_gap_with_spin_orbit_eV": 0.0, "states_at_fermi_level_with_spin_orbit_per_eV_per_atom": 0.5, "dimensions_of_bonding": 3, "is_polar": false, "nearest_neighbours_Å": {"Ti–Pd": 2.7, "Pd–Pt": 2.72}, "neighbours": {"Ti": "8 Pd (4 at 2.70 and 4 at 2.75 Å) and 4 Pt at 2.78 Å [cuboctahedron]", "Pd1": "2 Ti at 2.70 Å, 2 Pt at 2.72 Å and 8 Pd (4 at 2.78, 2 at 2.83 and 2 at 2.84 Å) [cuboctahedron]", "Pd2": "2 Pt at 2.73 Å, 2 Ti at 2.75 Å and 8 Pd (2 at 2.77, 4 at 2.78 and 2 at 2.83 Å) [cuboctahedron]", "Pt": "8 Pd (4 at 2.72 and 4 at 2.73 Å) and 4 Ti at 2.78 Å [cuboctahedron]"}, "shortest_distances_of_other_pairs_Å": {"Ti–Ti": 3.9, "Pt–Pt": 3.9}, "lowest_mixture_of_other_formulas": [{"formula": "TiPd8", "space_group": "I4/mmm", "share_of_atoms": 0.571, "formation_energy_eV_per_atom": -0.357, "structure_is_by_analogy": true}, {"formula": "Ti2Pd3Pt3", "space_group": "P6_3/mmc", "share_of_atoms": 0.381, "formation_energy_eV_per_atom": -0.826, "structure_is_from": "our own calculations"}, {"formula": "TiPd2Pt3", "space_group": "Cmmm", "share_of_atoms": 0.048, "formation_energy_eV_per_atom": -0.629, "structure_is_by_analogy": true}], "energy_above_that_mixture_meV_per_atom": 2}, "structure": {"cell": {"a": 3.895, "b": 11.593, "c": 3.962}, "sites": [["Ti", "2a", 0, 0, 0], ["Pd", "4i", 0, 0.3389, 0], ["Pd", "4j", 0, 0.1649, 0.5], ["Pt", "2c", 0.5, 0, 0.5]], "relaxed_in": "r²SCAN", "before_relaxation": {"source": "a guess, made by putting other elements into another crystal's structure, and relaxing or resizing it with learned potentials", "space_group": "Cmmm", "cell": {"a": 3.913, "b": 11.691, "c": 3.938}, "sites": [["Ti", "2a", 0, 0, 0], ["Pd", "4i", 0, 0.3391, 0], ["Pd", "4j", 0, 0.1638, 0.5], ["Pt", "2c", 0.5, 0, 0.5]]}}, "notes_on_the_results": {"notes": ["The relaxed crystal is itself among the listed phases, one built by analogy with a form of ScPd₄Pt.", "No lower state came from starting with parallel or opposed spins."]}, "run_times": {"relaxation_and_ground_state": ["The learned potential PET-MAD, first guess at the structure, which DFT may not use (6 atoms): 13 s on 4 vCPUs (Intel Xeon).", "r²SCAN single point, 11 runs: from 8 s (6 atoms, 324 k-points, light settings) to 31 s (12 atoms, 200 k-points, spin-polarised, light settings) on 4 vCPUs (AMD EPYC), summing to 2.7 min.", "r²SCAN single point, 2 runs (12 atoms, spin-polarised, light settings): 13 s (200 k-points) and 15 s (270 k-points) on 16 vCPUs (AMD EPYC).", "r²SCAN relaxation (6 atoms, 400 k-points, 5 steps): 16 s on 4 vCPUs (AMD EPYC).", "r²SCAN single point with band energies (6 atoms, 480 k-points, bands at 375 k-points): 10 s on 16 vCPUs (AMD EPYC).", "r²SCAN single point with density of states (6 atoms, 288 k-points, 2,304-point k-mesh for the density of states): 17 s on 4 vCPUs (AMD EPYC).", "r²SCAN+SOC single point with density of states (6 atoms, 288 k-points, 2,304-point k-mesh for the density of states): 27 s on 16 vCPUs (AMD EPYC).", "Together these used 31 vCPU-minutes."]}}